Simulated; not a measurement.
{"formula": "C11H12N6O3", "space_group": "Cc", "property": "relaxed structure and formation energy", "method": {"name": "r²SCAN+rVV10", "program": "dft", "known_error": "On molecular and organic crystals with hydrogen in our tests, none with a Hubbard U, it put 14 formation energies 0.1 eV per atom below their measured enthalpies, and made volumes 5% too small, on average. Its competing phases and elements may have used any of our builds. Put on one zero, their energies agreed within 0.13 meV per atom in nine of ten, but about one magnetic run in fifty ended in another state."}, "notes": ["The hull is built from a list of measured and predicted phases of these elements, in the same method. Most of those were relaxed by a learned potential and then loosely by DFT, which in a few left the potential's cell as it was.", "The formation energy leaves out zero-point energy, which matters with so much hydrogen, and in our tests those of compounds rich in N–H bonds lay 0.06 to 0.19 eV per atom below their measured enthalpies.", "The cohesive energy is relative to free atoms, and not to free molecules.", "An organic compound can lie far above the hull and still keep, since its bonds change only over high barriers.", "The groups are judged by their atoms' distances, and leave out bonds to metals.", "A label such as C1 counts that element's sites, in the structure's order.", "The formation energy is relative to graphite, H₂ molecules, O₂ molecules and N₂ molecules.", "Our list of phases has no other structure of this formula, so none was compared.", "In a crystal of molecules, the gap in r²SCAN+rVV10 was typically 35 to 45% narrower than by G₀W₀ in our tests."], "structure": {"cell": {"a": 11.201, "b": 12.982, "c": 8.484, "beta": 109.35}, "sites": [["C", "4a", 0, 0.0004, 0], ["C", "4a", 0.0121, 0.3589, 0.7974], ["C", "4a", 0.0188, 0.4655, 0.7843], ["C", "4a", 0.1763, 0.0381, 0.7569], ["C", "4a", 0.3009, 0.4479, 0.7256], ["C", "4a", 0.3177, 0.4491, 0.2746], ["C", "4a", 0.3482, 0.0438, 0.0272], ["C", "4a", 0.3881, 0.3768, 0.8179], ["C", "4a", 0.4186, 0.4213, 0.4135], ["C", "4a", 0.4228, 0.1931, 0.1697], ["C", "4a", 0.4366, 0.016, 0.6477], ["H", "4a", 0.0738, 0.3174, 0.9043], ["H", "4a", 0.0867, 0.4897, 0.3802], ["H", "4a", 0.1087, 0.1664, 0.6281], ["H", "4a", 0.1106, 0.1051, 0.1692], ["H", "4a", 0.2291, 0.18, 0.8349], ["H", "4a", 0.2228, 0.422, 0.6191], ["H", "4a", 0.2611, 0.0859, 0.3984], ["H", "4a", 0.2514, 0.3908, 0.2055], ["H", "4a", 0.3818, 0.296, 0.7828], ["H", "4a", 0.4145, 0.2762, 0.1716], ["H", "4a", 0.4397, 0.0991, 0.6358], ["H", "4a", 0.4325, 0.3425, 0.4581], ["O", "4a", 0.0925, 0.316, 0.4258], ["O", "4a", 0.1008, 0.2374, 0.2039], ["O", "4a", 0.2518, 0.2166, 0.442], ["N", "4a", 0.1001, 0.0271, 0.1432], ["N", "4a", 0.1479, 0.2573, 0.3583], ["N", "4a", 0.1691, 0.1386, 0.7382], ["N", "4a", 0.2607, 0.0064, 0.3923], ["N", "4a", 0.3419, 0.1461, 0.0371], ["N", "4a", 0.4864, 0.4021, 0.9527]], "relaxed_in": "r²SCAN+rVV10", "before_relaxation": {"source": "a measured one from the Crystallography Open Database", "space_group": "Cc", "cell": {"a": 11.582, "b": 13.207, "c": 8.644, "beta": 110.84}, "sites": [["C", "4a", 0, 0.0026, 0], ["C", "4a", 0.0107, 0.3629, 0.7936], ["C", "4a", 0.0142, 0.4677, 0.783], ["C", "4a", 0.1757, 0.0363, 0.7553], ["C", "4a", 0.303, 0.4535, 0.7266], ["C", "4a", 0.3205, 0.4458, 0.2773], ["C", "4a", 0.347, 0.0425, 0.0262], ["C", "4a", 0.3875, 0.3829, 0.817], ["C", "4a", 0.4205, 0.4196, 0.4153], ["C", "4a", 0.4256, 0.1887, 0.1664], ["C", "4a", 0.4322, 0.0168, 0.6485], ["H", "4a", 0.0658, 0.328, 0.8867], ["H", "4a", 0.0732, 0.4947, 0.3686], ["H", "4a", 0.1147, 0.1613, 0.6462], ["H", "4a", 0.1157, 0.0932, 0.1625], ["H", "4a", 0.2205, 0.1742, 0.8113], ["H", "4a", 0.2344, 0.4341, 0.632], ["H", "4a", 0.2584, 0.0737, 0.397], ["H", "4a", 0.2638, 0.3954, 0.2171], ["H", "4a", 0.3758, 0.3142, 0.7822], ["H", "4a", 0.4244, 0.2605, 0.1726], ["H", "4a", 0.4332, 0.0884, 0.6388], ["H", "4a", 0.4349, 0.3512, 0.4515], ["O", "4a", 0.0991, 0.314, 0.4269], ["O", "4a", 0.1019, 0.2374, 0.2071], ["O", "4a", 0.251, 0.2147, 0.4438], ["N", "4a", 0.1004, 0.0282, 0.1436], ["N", "4a", 0.1516, 0.2567, 0.3563], ["N", "4a", 0.1697, 0.1347, 0.7355], ["N", "4a", 0.2594, 0.0072, 0.3921], ["N", "4a", 0.3435, 0.1435, 0.033], ["N", "4a", 0.486, 0.4064, 0.9527]]}}, "values": {"formation_energy_eV_per_atom": -0.138, "energy_above_hull_meV_per_atom": 293, "cohesive_energy_eV_per_atom": 4.83, "band_gap_eV": 3.39, "gap_is_direct": false, "least_direct_gap_eV": 3.42, "density_g_per_cm3": 1.58, "volume_Å3_per_atom": 9.09, "magnetic_order": "none", "covalent_groups_of_non_metals_per_formula_unit": {"C11H12N5": 1, "NO3": 1}, "dimensions_of_bonding": 0, "is_polar": true, "nearest_neighbours_Å": {"H–N": 1.02, "C–H": 1.08, "O–N": 1.24, "C–N": 1.31}, "neighbours": {"C1 and C7": "2 N at 1.33 to 1.40 Å and 1 C at 1.40 Å", "C2, C3, C5, C6, C9 and C11": "1 H at 1.08 to 1.09 Å and 2 C at 1.38 to 1.40 Å (C–C–C 118 to 120°)", "C4": "3 N (1 at 1.31 and 2 at 1.35 Å)", "C8 and C10": "1 H at 1.08 to 1.09 Å, 1 N at 1.34 Å and 1 C at 1.38 Å (N–C–C 123°)", "H1, H2, H6, H8, H9, H10, H11 and H12": "1 C at 1.08 to 1.09 Å", "H3 and H5": "1 N at 1.02 Å, facing 1 N at 1.82 to 1.88 Å (N–H···N 130 to 134°)", "H4": "1 N at 1.03 Å, facing 1 O at 1.75 Å (N–H···O 170°)", "H7": "1 N at 1.03 Å, facing 1 O at 1.75 Å (N–H···O 169°)", "O1, O2 and O3": "1 N at 1.24 to 1.27 Å", "N1 and N4": "1 H at 1.03 Å and 2 C at 1.35 to 1.40 Å (C–N–C 127°)", "N2": "3 O (1 at 1.24, 1 at 1.26 and 1 at 1.27 Å)", "N3": "2 H at 1.02 Å (127° apart) and 1 C at 1.31 Å", "N5 and N6": "2 C at 1.33 to 1.34 Å (118° apart)"}, "lowest_mixture_of_other_formulas": [{"formula": "NH4CH2O2N", "space_group": "Ibam", "share_of_atoms": 0.516, "formation_energy_eV_per_atom": -0.731, "structure_is_from": "the Materials Project"}, {"formula": "C", "share_of_atoms": 0.25}, {"formula": "C3H6N6", "space_group": "P2_1/c", "share_of_atoms": 0.234, "formation_energy_eV_per_atom": -0.23}], "energy_above_that_mixture_meV_per_atom": 293}, "measured": ["Measured at 173 K: a = 11.582 Å, b = 13.207 Å, c = 8.644 Å and β = 110.84° (Seipp et al., RSC Adv., 2015; COD 7223377). The relaxed volume is 5.8% smaller. In the measured cell, the relaxed fractional coordinates put every atom but H within 0.09 Å of its measured place, and every H within 0.26 Å. A measured place of H is often rough, above all where it was found with X-rays, which hardly see H and put it too near the atom that it is bonded to."], "notes_on_the_results": {"notes": ["DFT reaches this structure both by itself and after a learned potential has taken the relaxation's first steps. No distortion of lower symmetry was looked for, except any that an order of spins or orbitals brings, so the crystal may be unstable against one.", "Its volume ends 6% smaller than in the measured structure from which it began. The calculation leaves out thermal and zero-point expansion.", "The strongest bonds, judged by their lengths, form separate C₁₁H₁₂N₅ and NO₃ groups, and the shortest contact between those is H–O at 1.75 Å. Between atoms other than H it is O–N at 2.77 Å.", "No moments survive from a start with parallel spins.", "The band gap is indirect, from the zone-boundary point k = (0.5, 0.5, 0) to the zone-boundary point k = (0, 1, 0). The least direct gap lies at a point near k = (0.6, 0.03, −0.03). Here k is in the reciprocal axes of the conventional cell."]}, "run_times": {"relaxation_and_ground_state": ["The learned potential PET-MAD, first guess at the structure, which DFT may not use (64 atoms): 33 s on 4 vCPUs (Intel Xeon).", "r²SCAN+rVV10 single point, 2 runs (64 atoms, 18 k-points, spin-polarised): 17 to 19 s each on 16 vCPUs (AMD EPYC).", "r²SCAN+rVV10 relaxation, 5 runs (64 atoms): from 11 s (18 k-points, 2 steps) to 35 s (18 k-points, 13 steps) on 16 vCPUs, summing to 2.0 min.", "r²SCAN+rVV10 single point with band energies, 3 runs (64 atoms, 18 k-points): from 15 s (bands at 15 k-points) to 30 s (bands at 52 k-points) on 16 vCPUs (AMD EPYC), summing to 70 s.", "Together these used 62 vCPU-minutes."]}}